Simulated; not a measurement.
{"formula": "Ba3InSe4Br", "space_group": "I4/mcm", "property": "point defect", "of": {"defect": "Mg on In's site"}, "method": {"name": "r²SCAN+rVV10 supercell at one k-point, searched from several starting structures in PBEsol, corrected for its size, and set against HSE06's band edges", "program": "VASP 6.6.1, with our DFT code for the band edges and the permittivity, and pydefect 0.10.1 for the correction", "known_error": "Twenty-four acceptors' levels were 0.26 eV from measured ones on average, and mostly too deep, and localised holes were up to 0.8 eV too deep; formation energies were 0.5 eV off for Schottky and Frenkel pairs, nearly all in halides, and a like calculation of neutral oxygen vacancies was 0.8 eV off."}, "notes": ["Charges from +1 to −1 were calculated, in a supercell of 54 atoms whose images lie 9.7 Å apart. There, at one mean-value k-point, away from Γ, VASP relaxed nine defect structures with PBEsol, and then, with r²SCAN+rVV10, the best at each charge that the defect held. A relaxation stops, often at its first step in the second functional, once it is predicted to gain under 4 meV more in the first or 8 meV in the second, and that gain is counted. One that runs out of steps may have up to 50 meV left. The size correction (after Kumagai and Oba) uses a static permittivity of 16 to 20 by axis.", "The remaining notes are on the crystal's structure and ground state.", "The gap in r²SCAN+rVV10 is typically 20 to 30% too narrow, by our tests."], "caution": "Some of these results are doubtful; see the notes after them.", "values": {"host_band_gap_eV": 3.15, "stable_charges": [1, 0, -1], "transition_levels": [{"charges": "+1/0", "above_valence_band_eV": 0.57, "below_conduction_band_eV": 2.58}, {"charges": "0/-1", "above_valence_band_eV": 0.67, "below_conduction_band_eV": 2.48, "kind": "hole localised at the defect"}], "formation_energy_with_fermi_level_at_valence_band_top_eV": {"+1": 0.16, "0": 0.73, "-1": 1.4}, "formation_energy_with_fermi_level_in_mid_gap_eV": -0.17, "growth_for_these_energies": {"favours_the_defect": "most", "chemical_potentials_from_elements_at_0_K_eV": {"Mg": -2.86, "In": -1.87}, "in_equilibrium_with": ["solid BaBr₂ from the Materials Project", "solid BaSe from the Materials Project", "solid BaSe₃ from the Materials Project", "solid Ba₂MgSe₃ (structure by analogy)"]}, "unpaired_electrons": {"+1": 0, "0": 1, "-1": 0}, "capture_of_a_carrier": {"charge_before": 0, "captures": "electron", "zero_phonon_line_eV": 2.48, "relaxation_energy_eV": 0.98, "mean_phonon_energy_meV": 16, "huang_rhys_factor": 60.5, "classical_barrier_to_nonradiative_capture_eV": 0.58, "emission_peak_if_radiative_eV": 1.5, "emission_width_at_300_K_eV": 0.54}}, "structure": {"cell": {"a": 8.663, "c": 14.992}, "sites": [["Ba", "4a", 0, 0, 0.25], ["Ba", "8h", 0.1506, 0.6506, 0], ["In", "4b", 0, 0.5, 0.25], ["Se", "16l", 0.1614, 0.6614, 0.3578], ["Br", "4c", 0, 0, 0]], "relaxed_in": "r²SCAN+rVV10", "starting_structure": "a calculated one from the Open Quantum Materials Database"}, "ground_state": {"method": "r²SCAN+rVV10", "program": "our DFT code", "energy_above_hull_meV_per_atom": 0, "magnetic_order": "none"}, "notes_on_the_results": {"notes": ["Aligned by the mean electrostatic potential, HSE06's valence-band top lies 0.31 eV below r²SCAN+rVV10's, and its conduction-band bottom 0.20 eV above r²SCAN+rVV10's, whose gap is 2.64 eV with the supercell's settings. Unless it is said below, a deep level stays put while those edges move, so its depth changes by that edge's shift.", "At the level (0/−1) the hole is localised on a pair of Se that were 3.89 Å apart. Its energy is taken from the orbital that it empties, in the distorted cell with that orbital filled, since r²SCAN would spread it out, and moves with the valence-band top from r²SCAN to HSE06.", "At a charge of −1, it has 4 Se at 2.52 Å, where In had 4 Se at 2.55 Å. At a charge of +1, it has 4 Se at 2.48 to 2.64 Å, where In had 4 Se at 2.55 Å, and 2 Se atoms have moved 0.7 to 0.8 Å off their sites, and two Se have formed a bond of 2.39 Å. At a charge of 0 the defect has the localised hole. It is shared by two Se, which close from 3.89 to 3.15 Å and hold 45% and 34% of its orbital.", "At a charge of 0 the defect can capture an electron from the conduction-band bottom, which frees 2.48 eV. The atoms then move, by 6.7 amu^½ Å in mass-weighted distance, and give 0.98 eV to phonons, so the emission peaks at 1.50 eV. Of that relaxation, 0.20 eV is the correction for the cell's size, mostly for the ions' polarisation beyond it. The motion and its forces are only those within the cell. By the forces that set off that motion, the phonons' mean energy is 16 meV, and so the Huang–Rhys factor is 61. That makes the band 0.30 eV wide at half its height in the cold, and 0.54 eV at 300 K. The two states' parabolas cross 0.58 eV up, which is the classical barrier to capture without light. Any error in HSE06's gap passes into these energies. Stiff modes rule the phonons' mean energy, so the Huang–Rhys factor is a lower bound. In our tests in GaN, this method's emission peaks were 0.15 to 0.9 eV too low.", "By this method a hole also traps itself in the perfect crystal, by 0.37 eV, so no more than the rest of its depth binds it to the defect.", "Br₂ is taken as no richer than at 1000 K and 1 bar, and all else is at 0 K. With the Fermi level less than 1.75 eV below the conduction-band bottom its energy is below zero, so it would form until it had pushed the Fermi level back.", "The charge 0 is stable by only 0.05 eV, which is within this method's error, so it may not be stable at all. This Mg has no valence electron left to give once the defect's charge is −1, so at +1 the further holes are on the host's atoms. Only the nearest neighbours are listed, so longer bonds may be left out. HSE06 often makes so wide a gap too narrow, by a few tenths of an eV or, in the widest, by over 2 eV, so levels may lie further from one edge or both than is given, and one just inside the true gap may be missed. The edges' error also passes into the formation energies of charged states, and of those with a shallow or localised carrier."]}, "run_times": {"this_property": ["Our DFT code, r²SCAN single point, 2 runs (18 atoms): 13 s (16 k-points) and 21 s (75 k-points) on 4 vCPUs (AMD EPYC).", "Our DFT code, r²SCAN single point with band energies (18 atoms, 16 k-points, bands at 37 k-points): 15 s on 16 vCPUs (AMD EPYC).", "Our DFT code, r²SCAN single point with band energies, 2 runs (18 atoms, 16 k-points): 19 s (bands at 6 k-points) and 26 s (bands at 13 k-points) on 4 vCPUs (AMD EPYC).", "Our DFT code, HSE06 single point with band energies (18 atoms, 16 k-points, bands at 2 k-points): 2.0 min on 16 vCPUs (Intel Xeon).", "Our DFT code, r²SCAN single point with band energies (18 atoms, 32 k-points, bands at 4 k-points): 9 s on 4 vCPUs (AMD EPYC).", "Our DFT code, r²SCAN DFPT Γ-point phonons, permittivity and Born charges with their ground state (18 atoms, 32 k-points, further k-points of its own for the field's response): 92 s on 16 vCPUs (Intel Xeon).", "pydefect, finite-size charge corrections, 14 runs: 2 to 4 s each on 4 vCPUs (AMD EPYC), summing to 38 s.", "Its runs, timed or not, include those on the perfect crystal, and any on an element, but not those behind its hull of competing phases."]}}